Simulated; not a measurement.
{"material": "amorphous SiO₂/largely crystalline HfO₂ with an oxide layer of 75% Al and 25% Y", "family": "dipole layers between amorphous silica and largely crystalline hafnia", "design": {"dopant": "Al", "codopant": "Y", "share": 25}, "added_cations_1e14_per_cm2": {"Al": 5.44, "Y": 1.81}, "method": "Learned potentials made this structure. NEP89 quenched the two films, and PET-MAD relaxed them, and then, with every mass set to 25 u, melted the middle of the stack at 5000 K, held it at 3200 K for 4.5 ps, cooled it to 1400 K in 9 ps and then to 100 K, and relaxed it. r²SCAN at 500 eV (PAW, Γ point, dipole correction) then relaxed it for up to 12 steps, towards 0.12 eV/Å. Atoms tagged 0 stayed where the potentials put them, and those tagged 2 moved as one body. The undoped stacks' and crystalline oxides' values were calculated beforehand in the DFT code, with the same PAW files. A threshold shift is the vacuum step of a blank, which is the same stack with a layer of HfO₂, less this stack's.", "check_against_measurements": "This method missed its check: for six elements, differences between mean shifts were 0.32 V off, where 0.25 was allowed and predicting no change gives 0.44. That supports a large change's direction, and not its size. The other quantities are unchecked. Measured with Al alone, in other stacks: +40 mV for each 10¹⁴/cm² (Suarez-Segovia et al., IEEE Electron Device Letters), and +0.12 V for 0.56 nm of its oxide (Zheng et al., IEEE Transactions on Electron Devices, 2022). Measured with Y alone, in other stacks: −0.14 V for 0.1 nm of its oxide, and −0.22 V for 0.7 nm (Zheng et al., IEEE Transactions on Electron Devices, 2022).", "limits": "There is no silicon channel, gate metal or fixed charge, and the layer was put at the interface by hand. The potentials have no explicit long-range electrostatics. PET-MAD's energies favour large dipoles more than r²SCAN's do, so it probably exaggerates differences between layers. The slab's free faces can set its gap. The melt's height is fixed by an assumed volume for each oxide, which the added thickness mostly repeats.", "note": "This is one small glass. Its step scatters from glass to glass by 0.6 to 1.2 V, depending on the layer, so only the mean of many is a prediction. A state's shares are as the DFT code divides it among the atoms, and another division would give other shares.", "zero_of_the_shifts": "The blank only adds HfO₂ to HfO₂, which should shift nothing, yet its vacuum step lies 0.26 ± 0.05 V from that of the stack with no layer, for an unknown cause. So the zero of these shifts is unsure by about that much, and those from the blank were mostly more negative than the measured ones. This layer's mean shift is negative from the blank and positive from the stack with no layer, so the calculation doesn't show which way it moves a threshold.", "threshold_shift_of_all_cells_V": {"mean": -0.074, "standard_error": 0.081, "cells": 128, "mean_from_the_stack_with_no_layer": 0.19}, "r2SCAN": {"vacuum_step_hafnia_less_silica_eV": -2.43, "slab_gap_eV": 3.232, "highest_filled_state_shares": {"O": 0.94, "Si": 0.01, "Hf": 0.04, "Al": 0.01, "Y": 0.01}, "lowest_empty_state_shares": {"O": 0.4, "Si": 0.0, "Hf": 0.6, "Al": 0.0, "Y": 0.0}, "threshold_shift_V": 1.34, "largest_force_left_eV_per_angstrom": 0.148, "dopants": {"Al": {"effective_coordination_number": 3.86, "oxygen_bond_angstrom": 1.769, "share_of_its_oxygens_on_Si": 0.6, "share_of_its_oxygens_on_Hf": 0.35}, "Y": {"effective_coordination_number": 4.29, "oxygen_bond_angstrom": 2.227, "share_of_its_oxygens_on_Si": 0.4, "share_of_its_oxygens_on_Hf": 0.6}}, "Si_O_Si_bridges": 42, "oxygens_on_one_Si": 12, "O_O_bonds": 0}, "structure_from_the_learned_potentials": {"cell_angstrom": [10.5, 10.5, 29.0], "elements": "O O O Si O O Si Si O O O O O O Si O O Si Si O O O Si O O Si Si Si Si O O O Si Si O O O O O O O O O Si O Si O O O O O O Si Si Si O Si O Si O Si O O Si O Si Si O O O O O O O Hf Hf O O O Hf O O O Hf O Hf Hf O O O O Hf O Hf O O Hf O Hf O Hf O O Hf O Hf O O O O O O Hf O O O O Hf Hf Hf O O O O O Hf O Hf O O O Hf Hf Hf O O Hf O Hf O O O O O O O O Al O Al O Al Y Y O O O O Al O O O Al Al", "tags": "01010100010011000111100111110000001010000111001100110011100000001111001121211112211112222111111121111222212212222111221122211112121121122122112111111111111111111111", "positions_angstrom": [[1.491, 1.993, 8.956], [1.899, 4.051, 10.426], [9.067, 2.102, 5.45], [6.445, 9.67, 13.863], [9.126, 8.83, 7.608], [1.117, 7.433, 12.224], [10.117, 4.784, 8.332], [3.852, 3.66, 6.619], [1.049, 8.034, 7.675], [5.073, 8.941, 10.107], [8.272, 7.332, 5.608], [5.706, 0.946, 8.177], [7.458, 2.322, 9.685], [0.376, 10.156, 9.011], [5.2, 6.271, 7.234], [8.322, 10.027, 5.413], [3.523, 3.583, 8.179], [0.672, 0.958, 9.88], [2.014, 4.311, 12.03], [10.166, 9.559, 12.283], [7.07, 7.719, 11.127], [2.605, 4.09, 5.707], [10.39, 8.672, 8.61], [9.016, 9.005, 16.905], [9.195, 7.229, 12.719], [8.814, 2.963, 10.339], [6.458, 9.161, 10.884], [0.751, 0.206, 12.68], [1.323, 4.971, 6.081], [8.034, 4.657, 5.804], [4.728, 7.453, 6.228], [4.507, 6.543, 8.681], [7.152, 0.854, 8.928], [3.943, 8.838, 6.524], [2.936, 7.608, 10.465], [4.949, 4.838, 6.529], [9.573, 4.371, 9.835], [9.481, 3.463, 7.628], [6.614, 1.457, 5.731], [8.233, 0.871, 7.709], [0.058, 4.29, 5.342], [7.351, 10.118, 9.907], [5.736, 3.062, 12.601], [4.036, 7.97, 9.358], [1.112, 4.947, 7.71], [1.286, 8.006, 6.062], [9.838, 1.725, 10.33], [3.991, 2.659, 10.437], [4.82, 10.1, 6.097], [6.773, 6.34, 7.495], [8.649, 3.438, 14.458], [10.09, 7.94, 10.07], [9.26, 3.594, 6.011], [5.319, 1.043, 6.587], [2.726, 3.025, 9.464], [10.479, 1.433, 13.329], [4.37, 2.481, 12.009], [9.29, 6.03, 7.692], [9.034, 8.709, 5.983], [0.013, 8.662, 5.334], [8.076, 6.075, 6.611], [2.578, 8.879, 5.674], [1.52, 6.485, 5.585], [8.101, 0.973, 6.086], [6.354, 9.989, 12.285], [2.704, 7.221, 12.033], [10.215, 8.019, 11.726], [3.5, 7.988, 13.171], [3.565, 8.89, 8.103], [4.25, 2.17, 6.191], [4.204, 0.926, 12.249], [1.469, 0.617, 11.257], [6.815, 5.368, 22.96], [9.337, 1.737, 17.259], [4.103, 5.605, 23.06], [3.962, 9.404, 19.239], [2.445, 0.623, 19.654], [7.575, 7.146, 18.788], [6.51, 1.774, 16.958], [4.22, 1.702, 23.099], [8.127, 0.253, 23.102], [4.887, 9.933, 14.556], [8.027, 4.397, 17.445], [8.958, 8.688, 19.015], [3.507, 9.825, 17.268], [6.885, 7.295, 22.273], [1.321, 3.561, 21.49], [5.182, 7.318, 23.492], [10.401, 3.485, 23.079], [7.454, 6.729, 16.103], [4.483, 7.109, 16.02], [9.742, 3.685, 16.278], [10.136, 5.657, 15.989], [7.93, 0.218, 16.659], [8.213, 1.385, 20.775], [7.07, 8.194, 13.98], [9.478, 9.075, 22.895], [2.571, 3.756, 19.873], [3.789, 5.572, 19.355], [10.194, 7.064, 18.894], [9.53, 1.218, 19.228], [7.944, 8.053, 23.666], [8.23, 6.178, 21.128], [9.093, 5.105, 22.653], [5.61, 1.952, 21.666], [3.759, 2.099, 19.516], [2.634, 2.112, 22.017], [4.813, 5.392, 21.245], [10.446, 10.055, 19.528], [2.249, 5.018, 22.496], [2.898, 10.494, 23.259], [8.402, 9.009, 21.184], [6.305, 3.874, 21.511], [1.185, 7.69, 16.198], [2.207, 6.539, 20.006], [5.149, 3.619, 19.677], [10.176, 6.765, 23.139], [4.093, 8.932, 22.729], [0.9, 6.211, 17.491], [6.143, 7.462, 17.232], [4.55, 3.652, 23.574], [5.411, 0.013, 23.219], [7.938, 3.292, 22.558], [6.166, 9.538, 16.983], [2.768, 5.49, 17.554], [8.819, 5.424, 19.19], [7.547, 3.903, 19.845], [9.304, 1.797, 22.436], [7.985, 10.486, 18.75], [0.125, 0.347, 23.046], [3.73, 4.292, 15.18], [4.753, 0.682, 16.494], [6.747, 0.112, 21.593], [6.388, 3.516, 18.032], [4.091, 2.234, 17.633], [2.796, 7.345, 22.955], [1.607, 0.216, 21.526], [4.612, 7.492, 18.915], [1.213, 6.822, 21.748], [5.718, 8.766, 21.326], [0.232, 1.892, 20.865], [10.406, 5.053, 21.005], [0.755, 8.791, 21.862], [3.087, 9.199, 21.022], [2.957, 3.137, 12.824], [7.05, 5.476, 13.172], [8.544, 3.242, 11.945], [2.628, 3.063, 14.799], [3.502, 1.492, 15.027], [9.897, 3.046, 13.215], [0.597, 4.21, 12.734], [7.428, 7.023, 12.654], [9.145, 7.458, 15.194], [2.946, 8.405, 15.24], [5.15, 0.413, 19.664], [0.972, 3.18, 15.421], [7.39, 0.166, 14.727], [5.332, 5.192, 17.601], [7.248, 3.813, 13.113], [2.907, 5.623, 12.238], [10.409, 4.452, 18.232], [1.94, 10.176, 13.7], [4.073, 5.437, 16.332], [3.575, 0.324, 13.664]]}, "structure_after_r2SCAN": {"cell_angstrom": [10.5, 10.5, 29.0], "elements": "O O O Si O O Si Si O O O O O O Si O O Si Si O O O Si O O Si Si Si Si O O O Si Si O O O O O O O O O Si O Si O O O O O O Si Si Si O Si O Si O Si O O Si O Si Si O O O O O O O Hf Hf O O O Hf O O O Hf O Hf Hf O O O O Hf O Hf O O Hf O Hf O Hf O O Hf O Hf O O O O O O Hf O O O O Hf Hf Hf O O O O O Hf O Hf O O O Hf Hf Hf O O Hf O Hf O O O O O O O O Al O Al O Al Y Y O O O O Al O O O Al Al", "tags": "01010100010011000111100111110000001010000111001100110011100000001111001121211112211112222111111121111222212212222111221122211112121121122122112111111111111111111111", "positions_angstrom": [[1.491, 1.993, 8.956], [1.992, 4.101, 10.414], [9.067, 2.102, 5.45], [6.417, 9.449, 13.672], [9.126, 8.83, 7.608], [1.041, 7.43, 12.227], [10.117, 4.784, 8.332], [3.852, 3.66, 6.619], [1.049, 8.034, 7.675], [5.032, 8.851, 10.122], [8.272, 7.332, 5.608], [5.706, 0.946, 8.177], [7.427, 2.322, 9.663], [0.368, 10.159, 8.951], [5.2, 6.271, 7.234], [8.322, 10.027, 5.413], [3.523, 3.583, 8.179], [0.652, 0.937, 9.842], [2.024, 4.279, 12.03], [9.916, 9.433, 12.216], [7.144, 7.628, 10.911], [2.605, 4.09, 5.707], [10.39, 8.672, 8.61], [8.829, 8.71, 16.697], [9.132, 6.979, 12.584], [8.805, 2.952, 10.272], [6.485, 9.062, 10.746], [0.539, 0.054, 12.615], [1.323, 4.971, 6.081], [8.034, 4.657, 5.804], [4.728, 7.453, 6.228], [4.507, 6.543, 8.681], [7.152, 0.854, 8.928], [3.943, 8.838, 6.524], [2.846, 7.539, 10.398], [4.949, 4.838, 6.529], [9.58, 4.368, 9.833], [9.481, 3.463, 7.628], [6.614, 1.457, 5.731], [8.233, 0.871, 7.709], [0.058, 4.29, 5.342], [7.358, 10.053, 9.808], [5.661, 2.728, 12.585], [3.987, 7.939, 9.334], [1.112, 4.947, 7.71], [1.286, 8.006, 6.062], [9.815, 1.711, 10.253], [3.972, 2.519, 10.388], [4.82, 10.1, 6.097], [6.773, 6.34, 7.495], [8.523, 3.298, 14.322], [10.096, 7.875, 10.023], [9.26, 3.594, 6.011], [5.319, 1.043, 6.587], [2.736, 3.007, 9.45], [10.328, 1.334, 13.211], [4.272, 2.224, 11.957], [9.29, 6.03, 7.692], [9.034, 8.709, 5.983], [0.013, 8.662, 5.334], [8.076, 6.075, 6.611], [2.578, 8.879, 5.674], [1.52, 6.485, 5.585], [8.101, 0.973, 6.086], [6.352, 9.882, 12.133], [2.616, 7.238, 11.968], [10.109, 7.906, 11.67], [3.403, 8.238, 12.97], [3.565, 8.89, 8.103], [4.25, 2.17, 6.191], [4.01, 0.672, 12.082], [1.337, 0.459, 11.232], [6.473, 5.056, 22.654], [9.135, 1.44, 17.016], [3.761, 5.294, 22.754], [3.696, 9.098, 18.99], [2.172, 0.311, 19.361], [7.278, 6.867, 18.488], [6.291, 1.482, 16.64], [3.877, 1.391, 22.793], [7.785, -0.058, 22.796], [4.908, 9.739, 14.353], [7.776, 4.078, 17.179], [8.672, 8.383, 18.761], [3.292, 9.502, 17.003], [6.542, 6.984, 21.968], [0.979, 3.25, 21.185], [4.839, 7.006, 23.187], [10.059, 3.174, 22.773], [7.206, 6.437, 15.838], [4.15, 6.822, 15.711], [9.599, 3.402, 16.114], [9.959, 5.39, 15.891], [7.745, -0.069, 16.43], [7.873, 1.086, 20.493], [6.953, 7.937, 13.733], [9.135, 8.764, 22.589], [2.271, 3.439, 19.594], [3.533, 5.256, 19.037], [9.883, 6.758, 18.791], [9.234, 0.916, 18.974], [7.601, 7.742, 23.36], [7.888, 5.867, 20.823], [8.751, 4.793, 22.348], [5.268, 1.64, 21.36], [3.458, 1.804, 19.212], [2.291, 1.8, 21.712], [4.471, 5.081, 20.939], [10.166, 9.766, 19.31], [1.907, 4.706, 22.191], [2.556, 10.183, 22.953], [8.06, 8.697, 20.879], [5.963, 3.562, 21.206], [0.932, 7.433, 16.196], [1.849, 6.181, 19.619], [4.849, 3.328, 19.353], [9.834, 6.453, 22.834], [3.75, 8.62, 22.423], [0.692, 5.911, 17.463], [5.863, 7.168, 16.917], [4.208, 3.341, 23.268], [5.069, -0.299, 22.914], [7.596, 2.981, 22.252], [5.981, 9.231, 16.711], [2.524, 5.134, 17.251], [8.492, 5.126, 18.919], [7.226, 3.596, 19.55], [8.962, 1.486, 22.13], [7.713, 10.188, 18.506], [-0.217, 0.036, 22.741], [3.675, 3.799, 15.076], [4.558, 0.382, 16.191], [6.405, -0.199, 21.288], [6.11, 3.225, 17.708], [3.845, 1.911, 17.349], [2.454, 7.034, 22.649], [1.264, -0.096, 21.22], [4.305, 7.18, 18.631], [0.871, 6.511, 21.442], [5.376, 8.455, 21.02], [-0.094, 1.592, 20.578], [10.067, 4.744, 20.726], [0.413, 8.48, 21.556], [2.74, 8.866, 20.723], [2.894, 2.995, 12.72], [6.87, 5.263, 12.846], [8.512, 3.18, 11.865], [2.496, 2.647, 14.636], [3.284, 1.035, 14.75], [9.845, 2.975, 13.115], [0.576, 4.133, 12.678], [7.358, 6.804, 12.405], [8.969, 7.153, 15.033], [2.57, 8.25, 15.242], [4.886, 0.098, 19.404], [0.837, 2.902, 15.258], [7.453, -0.126, 14.496], [5.096, 4.956, 17.333], [7.136, 3.608, 12.976], [2.835, 5.659, 12.355], [10.159, 4.144, 18.074], [1.652, 9.922, 13.634], [3.832, 5.132, 16.043], [3.437, -0.32, 13.304]]}, "run_times": ["melt and quench of 2 cells with the learned potential PET-MAD, 64 runs (164 atoms): 2,008 to 5,995 s each on 4 vCPUs (AMD EPYC, Intel Xeon).", "r²SCAN relaxation, 128 runs (164 atoms): 88 to 833 s each on 16 vCPUs (AMD EPYC, Intel Xeon).", "HSE06 single point, 4 runs (164 atoms): 411 to 614 s each on 16 vCPUs (AMD EPYC)."]}